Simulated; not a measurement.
{"series": "The ions of Si(OMe)2X2, in the gas", "what_changes": "the ligand X", "about": "These values are gathered from the members' own records, and the series may have further members that aren't given here. A pair of members is compared in the methods that have both. The methods disagree on it if two put it in opposite orders, each by more than any stated margin, and it's otherwise too close to tell if one is within that margin. Signs are counted likewise. A percentage is null where the mean size is within the margin. Agreement between methods doesn't show that they're right.", "quantities": [{"quantity": "the vertical ionisation energy, in eV", "methods_and_checks": ["Single points in PySCF, in a triple-zeta basis with diffuse functions (quadruple zeta for CCSD(T)), on ωB97X-D3(BJ) structures, with a shared spin–orbit shift and, unless the value is vertical, zero-point energy. A member may never have been made. The check that follows covers only the members that are marked as within it. On 58 measured vertical ionisation energies of main-group molecules (all closed-shell, and mostly halides, hydrides and organics), ωB97M-V is off by a mean of 0.14 eV (1.3%), which passes the limit of 3% that was set beforehand, as do its trends."], "members": [{"member": "SiH2(OMe)2 (X = H)", "ωB97M-V": 10.64, "PBE0-D3(BJ)": 10.25, "r²SCAN-D4": 9.94, "B2GP-PLYP-D3(BJ)": 10.65, "CCSD(T)": 10.87}, {"member": "SiMe2(OMe)2 (X = Me)", "ωB97M-V": 10.06, "PBE0-D3(BJ)": 9.65, "r²SCAN-D4": 9.31, "B2GP-PLYP-D3(BJ)": 9.98, "CCSD(T)": 10.29}, {"member": "Si(OH)2(OMe)2 (X = OH, hydroxo)", "ωB97M-V": 10.69, "PBE0-D3(BJ)": 10.24, "r²SCAN-D4": 9.84, "B2GP-PLYP-D3(BJ)": 10.66, "CCSD(T)": 10.96}], "agreement": {"margin": 0.05, "all methods": {"on_each_member's_sign": {"agree": 3, "disagree": 0}, "on_each_pair's_order": {"agree": 2, "disagree": 1}}, "PBE0-D3(BJ) against ωB97M-V": {"on_each_member's_sign": {"agree": 3, "disagree": 0}, "on_each_pair's_order": {"agree": 2, "disagree": 0, "too_close_to_tell": 1}, "mean_difference": -0.417, "mean_absolute_difference_as_percent_of_the_mean_size": 4.0, "mean_absolute_difference_in_changes_between_members_as_percent_of_their_mean_size": 9.5}, "r²SCAN-D4 against ωB97M-V": {"on_each_member's_sign": {"agree": 3, "disagree": 0}, "on_each_pair's_order": {"agree": 2, "disagree": 0, "too_close_to_tell": 1}, "mean_difference": -0.767, "mean_absolute_difference_as_percent_of_the_mean_size": 7.3, "mean_absolute_difference_in_changes_between_members_as_percent_of_their_mean_size": 23.8}, "B2GP-PLYP-D3(BJ) against ωB97M-V": {"on_each_member's_sign": {"agree": 3, "disagree": 0}, "on_each_pair's_order": {"agree": 2, "disagree": 0, "too_close_to_tell": 1}, "mean_difference": -0.0333, "mean_absolute_difference_as_percent_of_the_mean_size": 0.4, "mean_absolute_difference_in_changes_between_members_as_percent_of_their_mean_size": 14.3}, "CCSD(T) against ωB97M-V": {"on_each_member's_sign": {"agree": 3, "disagree": 0}, "on_each_pair's_order": {"agree": 2, "disagree": 0, "too_close_to_tell": 1}, "mean_difference": 0.243, "mean_absolute_difference_as_percent_of_the_mean_size": 2.3, "mean_absolute_difference_in_changes_between_members_as_percent_of_their_mean_size": 6.3}}}, {"quantity": "the adiabatic ionisation energy, in eV", "methods_and_checks": ["Single points in PySCF, in a triple-zeta basis with diffuse functions (quadruple zeta for CCSD(T)), on ωB97X-D3(BJ) structures, with a shared spin–orbit shift and, unless the value is vertical, zero-point energy. A member may never have been made. Each ion has the lowest form that any start reached. Other isomers weren't searched for, and may lie lower. The check that follows covers only the members that are marked as within it. On 34 measured adiabatic ionisation energies of main-group molecules (mostly small hydrides, halides and alkyls, and none of Ga, In, Sn or Zn), ωB97M-V is off by a mean of 0.16 eV (1.6%), which passes the limit of 3% that was set beforehand, as do its trends."], "members": [{"member": "SiH2(OMe)2 (X = H)", "ωB97M-V": 9.9, "PBE0-D3(BJ)": 9.72, "r²SCAN-D4": 9.58, "B2GP-PLYP-D3(BJ)": 10.01, "CCSD(T)": 10.11}, {"member": "SiMe2(OMe)2 (X = Me)", "ωB97M-V": 9.27, "PBE0-D3(BJ)": 9.08, "r²SCAN-D4": 8.91, "B2GP-PLYP-D3(BJ)": 9.21, "CCSD(T)": 9.35}, {"member": "Si(OH)2(OMe)2 (X = OH, hydroxo)", "ωB97M-V": 9.78, "PBE0-D3(BJ)": 9.52, "r²SCAN-D4": 9.26, "B2GP-PLYP-D3(BJ)": 9.89, "CCSD(T)": 9.99}], "agreement": {"margin": 0.05, "all methods": {"on_each_member's_sign": {"agree": 3, "disagree": 0}, "on_each_pair's_order": {"agree": 3, "disagree": 0}}, "PBE0-D3(BJ) against ωB97M-V": {"on_each_member's_sign": {"agree": 3, "disagree": 0}, "on_each_pair's_order": {"agree": 3, "disagree": 0}, "mean_difference": -0.21, "mean_absolute_difference_as_percent_of_the_mean_size": 2.2, "mean_absolute_difference_in_changes_between_members_as_percent_of_their_mean_size": 12.7}, "r²SCAN-D4 against ωB97M-V": {"on_each_member's_sign": {"agree": 3, "disagree": 0}, "on_each_pair's_order": {"agree": 3, "disagree": 0}, "mean_difference": -0.4, "mean_absolute_difference_as_percent_of_the_mean_size": 4.1, "mean_absolute_difference_in_changes_between_members_as_percent_of_their_mean_size": 31.7}, "B2GP-PLYP-D3(BJ) against ωB97M-V": {"on_each_member's_sign": {"agree": 3, "disagree": 0}, "on_each_pair's_order": {"agree": 3, "disagree": 0}, "mean_difference": 0.0533, "mean_absolute_difference_as_percent_of_the_mean_size": 1.0, "mean_absolute_difference_in_changes_between_members_as_percent_of_their_mean_size": 27.0}, "CCSD(T) against ωB97M-V": {"on_each_member's_sign": {"agree": 3, "disagree": 0}, "on_each_pair's_order": {"agree": 3, "disagree": 0}, "mean_difference": 0.167, "mean_absolute_difference_as_percent_of_the_mean_size": 1.7, "mean_absolute_difference_in_changes_between_members_as_percent_of_their_mean_size": 20.6}}}, {"quantity": "the peak of the total cross section for ionisation by electrons, in Å²", "methods_and_checks": ["The binary-encounter-Bethe (BEB) model, on PySCF's Hartree–Fock orbitals with its threshold moved to DFT's ionisation energy, or on G₀W₀'s levels from ωB97X-D3(BJ). Both have core potentials beyond Ne. On 13 measured peak cross sections of main-group molecules (etchants, CO2 and halides of Si, Ga, Ge and Sn), BEB on Hartree–Fock's levels is off by a mean of 1.54 Å² (20.6%), and it misses the limits that were set beforehand (20% in values, 50% in their differences, and 85% of those with the right sign). On those 13, BEB on G₀W₀'s levels is off by 22.7%, and misses the limits too. On 7 more (alcohols, oxides of nitrogen and C2H2), which are too few to judge, the two are off by 12.5% and 20.6%, or 16.1% and 19.5% with a rough value for SiMe4."], "members": [{"member": "SiH2(OMe)2 (X = H)", "BEB on Hartree–Fock's levels": 11.7, "BEB on G₀W₀'s levels": 12.9}, {"member": "SiMe2(OMe)2 (X = Me)", "BEB on Hartree–Fock's levels": 16.8, "BEB on G₀W₀'s levels": 18.8}, {"member": "Si(OH)2(OMe)2 (X = OH, hydroxo)", "BEB on Hartree–Fock's levels": 13.9, "BEB on G₀W₀'s levels": 15.9}], "agreement": {"BEB on G₀W₀'s levels against BEB on Hartree–Fock's levels": {"on_each_member's_sign": {"agree": 3, "disagree": 0}, "on_each_pair's_order": {"agree": 3, "disagree": 0}, "mean_difference": 1.73, "mean_absolute_difference_as_percent_of_the_mean_size": 12.3, "mean_absolute_difference_in_changes_between_members_as_percent_of_their_mean_size": 15.7}}}, {"quantity": "the mean static electronic polarisability, in Å³", "methods_and_checks": ["ωB97M-V without its VV10 term, in PySCF, with all electrons in x2c-TZVPPall and diffuse functions. The polarisability is the electronic part alone, from the dipole in small static fields. The check that follows covers only the members that are marked as within it. On 16 measured polarisabilities (of hydrides, halides, three metallocenes and OsO4), ωB97M-V is off by a mean of 0.31 Å³ (3.6%), which passes the limit of 6% that was set beforehand, as do its trends."], "members": [{"member": "SiH2(OMe)2 (X = H)", "ωB97M-V": 8.86}, {"member": "SiMe2(OMe)2 (X = Me)", "ωB97M-V": 12.3}, {"member": "Si(OH)2(OMe)2 (X = OH, hydroxo)", "ωB97M-V": 9.51}]}]}